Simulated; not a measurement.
{"reaction": "[CrO₂F₃]⁻ + HF ⇌ [CrOF₄(OH)]⁻", "what": "Exchange of hydroxide, oxide or water for HF, to give Cr(VI) with 4 × fluoride, at a net charge of −1", "ligand": {"name": "fluoride", "as_a_neutral_molecule": "HF", "SMILES_without_its_movable_protons,_and_with_its_donors_numbered": "[F-:1]"}, "about": "An equilibrium in water at 25 °C and infinite dilution, of the sort that decides what wet etches, cleans and polishes dissolve and keep in solution. A complex here has one central atom, and is given in its lowest form found, with whatever number of bound waters that has. Ions and ligands are crossed to fill series, so many of these species would really precipitate, polymerise or react further, or form too slowly to be seen, and none of that is considered.", "series": ["Exchange of hydroxide, oxide or water for HF, to give M(VI) with 4 × fluoride, at a net charge of −1", "Exchange of hydroxide, oxide or water for L, with a charge of 0, to give Cr(VI) with 4 × L, at a net charge of −1", "Exchange of hydroxide, oxide or water for HF, to give Cr(VI) with n × fluoride, at a net charge of −1", "Exchange of hydroxide, oxide or water for HF, to give Cr(VI) with 4 × fluoride, at a net charge of q"], "method": {"solvent": "There are two models of the water, both inside a continuum. The fuller one gives each solute 12 explicit outer waters, beyond any that are bound to its centre. The other has no outer waters. The continuum has no hydrogen bonds, and hydrates small or highly charged ions too weakly, so without outer waters a reaction that neutralises charge is often too favourable by many powers of ten.", "structures": "The learned potential OrbMol-v2, with a cheap continuum and corrections from DFT, searched the number of bound waters, the donors, the protons' places, the shape and the conformation. The lowest forms were then relaxed in B3LYP-D4 by PySCF, in C-PCM water with SMD's radii, with def2-SVP on H to F, def2-TZVP on heavier atoms (less the main groups' f functions), and diffuse functions on N, chalcogens and halogens. They were ranked by their free energy in ωB97M-V, the main method, less 8 kJ/mol for each bound water, which is our estimate of its gain from outer waters. The lowest was given outer waters, as were any close second and any likely form with one or two more bound waters, which may last only among outer ones. The lowest of those was then taken, by that method and the potential's vibrations, or by DFT's own where those were in doubt. It's used in every method. The model with no outer waters uses the form from which that cluster was begun, which needn't be its own lowest. Except under its clusters, a species is described below as it is with no outer waters.", "outer_waters": "The learned potential searched about 250 arrangements of the outer waters on that form, and B3LYP-D4 relaxed the whole of the likeliest cluster in which the solute keeps its protons and ligands. Its vibrations are from one-sided differences of DFT's forces, less the potential's estimate of their anharmonic error. A solute X has the chemical potential of X(H₂O)₁₂, less that of (H₂O)₁₂ at a twelfth of the liquid's concentration. One minimum so stands for the liquid's many arrangements. Bound waters may come off as it relaxes, which leaves more than 12 outer ones, and those further ones are subtracted at water's own chemical potential. The solute's conformation isn't searched again among the waters, so it may keep an inner hydrogen bond that they would really open. A free ligand, or an ion with only water's ligands, usually has the mean of two or three independent searches. Any CCSD(T) value with outer waters is ωB97M-V's, plus what CCSD(T) changes in the reaction without them, in which each proton is for this counted as H₃O⁺ less H₂O. There is none if a species has another form among the waters.", "free_energies": "All methods share the terms for nuclear motion: a rigid rotor with B3LYP-D4's unscaled harmonic vibrations, from differences of its forces, with Grimme's free-rotor entropy for modes under about 100 cm⁻¹. Small imaginary wavenumbers, which waters' nearly free turns often give, count as real. The terms include the spin's multiplicity and the symmetry number, which for a complex and its clusters is that of its donors on the nearest ideal polyhedron, halved if it's chiral and its ligand isn't. A linear complex has the whole molecule's, if that is larger. Other forms, conformers and orbital degeneracy aren't counted. Solutes are at 1 mol/L, and water is the pure liquid.", "stand_ins": "So it searched again, with a closed-shell element standing in for the centre, for the forms and outer waters of [CrO₂F₃]⁻, and for the forms and outer waters of [CrOF₄(OH)]⁻. DFT relaxed both results with the real element, and the second was taken if it was clearly lower or a new form.", "energies": "Final energies are single points by PySCF, in the def2-TZVPD basis with density fitting, in SMD's continuum of water at 25 °C, with SMD18's radii for Br and I and at least 2 Å for each metal. Elements past Kr have def2's scalar-relativistic core potentials, and there is no other relativity, no spin–orbit coupling and no counterpoise correction. The second continuum is C-PCM, with 1.2 times the van der Waals radii (1.32 Å for H, and at least 2.4 Å for metals) and no surface tensions. The values in a vacuum are on the same structures. There most ions with two or more negative charges don't bind their last electrons, which only the basis holds in. CCSD(T) is a composite estimate of its basis limit in a vacuum, with ωB97M-V's solvation energy added: Hartree–Fock in quadruple zeta, MP2's correlation extrapolated from triple and quadruple zeta (both by PySCF), and Psi4's DLPNO-CCSD(T) less its local MP2 in triple zeta, with its normal cut-offs, but for a tight one on pairs and looser ones on triples. The bases are jun-cc-pV(n+d)Z for H, B to F and Al to Cl, cc-pwCVnZ for the d block, and aug-cc-pwCVnZ less its highest diffuse shell for the heavier p block, with core potentials from Cu on. The d block's outer cores and the heavier p block's d shells are correlated, and other cores are frozen. On 14 small reactions of ours, the local approximation was 0.014 eV (0.6% of their mean size) from canonical CCSD(T) on average, and at most 0.04 eV (3%), and bound every complex a little too weakly. The local approximation can err more for a metal's oxo ions than for other species. On seven such reactions it was within 0.04 eV of canonical CCSD(T) for four, and off by 1.0, 2.2 and 2.3 powers of ten for the rest, the last being for HMnO₄'s pKa with no outer waters, which it puts at −2.0 against the canonical −4.3 (about 50% off).", "water": "With outer waters, a water molecule's chemical potential is the step from (H₂O)₁₂ to (H₂O)₁₃, by the means of about 16 searches of each. Without them, it's that of one molecule in the continuum, at 55.34 mol/L.", "properties": "Charges, spins and Wiberg's bond orders are of ωB97M-V's orbitals in SMD, in intrinsic atomic orbitals that are built on the free atoms' Hartree–Fock orbitals. The frontier levels are that calculation's too, where the lowest empty one is often a diffuse state, and the dipole is about the centre of mass.", "tests": "Of 464 species that were searched again with twice the starts, 13 came out over 14 kJ/mol lower with outer waters, which is 2.5 powers of ten in a constant, and 13 as much higher. The largest fall was 25 kJ/mol. Of 925 searches of outer waters on ions that had several, 1 ended over 25 kJ/mol above their middle one, or the lower of two. Such a stray is left out, but wouldn't be noticed in a complex with a ligand, which nearly always has only one. In 189 reactions with no outer waters, ωB97M-V/def2-QZVPPD was 2.9 kJ/mol from the main method on average (4.2% of their free energies' mean size). In 189 reactions with no outer waters, ωB97M-V by Psi4 was 0.9 kJ/mol from the main method on average (1.3% of their free energies' mean size).", "runs": "The runs below include those on rival forms, whose warnings needn't apply to the forms that are used."}, "doubts": ["Some of these results are doubtful; see the notes after them."], "results": [{"model": "with 12 outer waters", "equation": "[CrO₂F₃]⁻ + HF ⇌ [CrOF₄(OH)]⁻", "known_error": "We found too few measured constants of this sort to check it. As a rough guide, this is the check of our binding constants. Against 553 binding constants that were measured, or follow from measured constants, ωB97M-V's values with 12 outer waters were 2.5 powers of ten off on average (50% of their mean size), with a mean error of +1.8.", "scatter": "Independent searches of one solute's outer waters scatter by about 6 kJ/mol, which here is a standard deviation of about 1.5 in the value.", "log₁₀ K of exchange": {"ωB97M-V": -22.8, "PBE0-D3(BJ)": -24.5, "r²SCAN-D4": -20.3, "CCSD(T)": -26.0}, "agreement": "The 4 methods agree in sign, and span 5.7, or 25% of ωB97M-V's value. They share the structures and the model of the water, whose errors aren't in that spread."}, {"model": "with no outer waters", "equation": "[CrO₂F₃]⁻ + HF ⇌ [CrOF₄(OH)]⁻", "known_error": "We found too few measured constants of this sort to check it. As a rough guide, this is the check of our binding constants. Against 553 binding constants that were measured, or follow from measured constants, ωB97M-V's values with no outer waters were 9.3 powers of ten off on average (185% of their mean size), with a mean error of +9.3.", "log₁₀ K of exchange": {"ωB97M-V": -22.3, "PBE0-D3(BJ)": -21.3, "r²SCAN-D4": -15.6, "LC-ωPBE-D3(BJ)": -23.3, "CCSD(T)": -25.5}, "agreement": "The 5 methods agree in sign, and span 9.9, or 44% of ωB97M-V's value. They share the structures and the model of the water, whose errors aren't in that spread.", "in_another_continuum": {"ωB97M-V in C-PCM": -22.8}}], "free_energy's_parts_kJ_per_mol": {"ωB97M-V energy in a vacuum": 89.7, "ωB97M-V SMD solvation": -0.8, "B3LYP-D4 nuclear motion, with spin and symmetry": 38.4, "total with no outer waters": 127.3, "ωB97M-V change to the model with outer waters": 2.6, "total with 12 outer waters": 129.9}, "species": [{"species": "[CrO₂F₃]⁻", "spin": "singlet", "coordination_number": 5, "shape": "trigonal bipyramidal", "opposite_each_other": ["F and F"], "bonds_to_the_centre": [{"donor": "F", "B3LYP-D4_lengths_Å": [1.818, 1.841, 1.841], "ωB97M-V_bond_orders": [0.53, 0.51, 0.51]}, {"donor": "O", "B3LYP-D4_lengths_Å": [1.565, 1.565], "ωB97M-V_bond_orders": [1.87, 1.87]}], "ωB97M-V_charges_e": {"Cr": 1.59, "F, on average": -0.59, "O, on average": -0.41}, "ωB97M-V_levels_eV": {"highest filled": -11.878, "lowest empty": -1.862}, "ωB97M-V_dipole_D": 1.71, "ωB97M-V_SMD_solvation_energy_kJ_per_mol": -221.3, "CCSD_T1_diagnostic": 0.0346, "B3LYP-D4_zero_point_energy_kJ_per_mol": 34.2, "symmetry_number": 2, "searched": {"relaxations by the learned potential": 352, "constitutions ranked by DFT": 4, "forms that DFT began to relax": 10}, "its_clusters_with_outer_waters": [{"hydrogen_bonds_given_to_the_outer_waters": 0, "hydrogen_bonds_taken_from_them": 4, "ωB97M-V_charge_on_them_e": -0.13, "B3LYP-D4_bonds_to_the_centre_Å": {"F": [1.799, 1.813, 1.899], "O": [1.56, 1.567]}, "ωB97M-V_chemical_potential_less_that_with_no_outer_waters_kJ_per_mol": 21.2}]}, {"species": "HF", "spin": "singlet", "most_positive_proton": {"on": "F", "ωB97M-V_charge_e": 0.511, "B3LYP-D4_bond_length_Å": 0.936}, "ωB97M-V_most_negative_donor's_charge_e": -0.51, "ωB97M-V_levels_eV": {"highest filled": -14.327, "lowest empty": 2.126}, "ωB97M-V_dipole_D": 2.17, "ωB97M-V_SMD_solvation_energy_kJ_per_mol": -17.9, "CCSD_T1_diagnostic": 0.01, "B3LYP-D4_zero_point_energy_kJ_per_mol": 23.4, "symmetry_number": 1, "searched": {"relaxations by the learned potential": 88, "constitutions ranked by DFT": 1, "forms that DFT began to relax": 1}, "its_clusters_with_outer_waters": [{"hydrogen_bonds_given_to_the_outer_waters": 1, "hydrogen_bonds_taken_from_them": 2, "ωB97M-V_charge_on_them_e": 0.17, "ωB97M-V_chemical_potential_less_that_with_no_outer_waters_kJ_per_mol": -12.1}, {"hydrogen_bonds_given_to_the_outer_waters": 1, "hydrogen_bonds_taken_from_them": 1, "ωB97M-V_charge_on_them_e": 0.16, "ωB97M-V_chemical_potential_less_that_with_no_outer_waters_kJ_per_mol": -9.1}, {"hydrogen_bonds_given_to_the_outer_waters": 1, "hydrogen_bonds_taken_from_them": 2, "ωB97M-V_charge_on_them_e": 0.17, "ωB97M-V_chemical_potential_less_that_with_no_outer_waters_kJ_per_mol": -8.6}]}, {"species": "[CrOF₄(OH)]⁻", "spin": "singlet", "coordination_number": 6, "shape": "octahedral", "opposite_each_other": ["F and F", "F and O", "F and OH"], "bonds_to_the_centre": [{"donor": "F", "B3LYP-D4_lengths_Å": [1.814, 1.814, 1.817, 1.961], "ωB97M-V_bond_orders": [0.59, 0.59, 0.58, 0.34]}, {"donor": "O", "B3LYP-D4_lengths_Å": [1.548], "ωB97M-V_bond_orders": [2.1]}, {"donor": "OH", "B3LYP-D4_lengths_Å": [1.766], "ωB97M-V_bond_orders": [1.08]}], "ωB97M-V_charges_e": {"Cr": 1.65, "F, on average": -0.57, "OH": -0.15, "O": -0.2}, "most_positive_proton": {"on": "O", "ωB97M-V_charge_e": 0.426, "B3LYP-D4_bond_length_Å": 0.981}, "ωB97M-V_levels_eV": {"highest filled": -11.75, "lowest empty": -3.063}, "ωB97M-V_dipole_D": 4.64, "ωB97M-V_SMD_solvation_energy_kJ_per_mol": -240.1, "CCSD_T1_diagnostic": 0.0407, "B3LYP-D4_zero_point_energy_kJ_per_mol": 67.0, "symmetry_number": 1, "searched": {"relaxations by the learned potential": 352, "constitutions ranked by DFT": 5, "forms that DFT began to relax": 16}, "B3LYP-D4_harmonic_wavenumbers_cm⁻¹": "152 178 192 268 271 317 327 335 345 406 454 543 578 626 684 834 1070 3630", "B3LYP-D4_atoms_Å": "Cr 0.000 0.000 0.000; F 0.651 1.532 0.729; F -0.206 -0.578 1.862; F -1.624 0.773 0.236; F 1.700 -0.605 0.178; O -0.671 -1.610 -0.275; O 0.117 0.342 -1.505; H -0.824 -2.013 0.605", "its_clusters_with_outer_waters": [{"hydrogen_bonds_given_to_the_outer_waters": 0, "hydrogen_bonds_taken_from_them": 6, "ωB97M-V_charge_on_them_e": -0.25, "B3LYP-D4_bonds_to_the_centre_Å": {"F": [1.787, 1.803, 1.837, 2.051], "O": [1.535], "OH": [1.749]}, "ωB97M-V_chemical_potential_less_that_with_no_outer_waters_kJ_per_mol": 13.9}], "the_first_cluster's_B3LYP-D4_atoms_Å": "Cr 0.000 0.000 0.000; F 1.167 1.327 -0.268; F 0.151 0.644 1.942; F -1.262 1.330 -0.124; F 1.435 -1.005 0.428; O -1.145 -1.084 0.756; O -0.181 -0.528 -1.430; H -1.244 -0.913 1.717; O -2.991 0.560 -2.292; H -3.098 -0.346 -1.917; H -2.477 1.030 -1.612; O 3.954 0.119 1.163; H 3.500 0.749 1.774; H 3.210 -0.353 0.750; O -3.595 0.854 1.428; H -2.914 0.997 0.748; H -3.090 0.951 2.272; O -5.587 2.673 1.101; H -4.837 2.040 1.248; H -5.374 3.450 1.640; O -3.177 -1.959 -1.120; H -2.779 -2.641 -1.683; H -2.533 -1.828 -0.400; O -1.176 0.263 -4.371; H -1.824 0.363 -3.633; H -0.405 -0.148 -3.953; O 5.451 -1.692 2.605; H 4.829 -2.183 3.162; H 4.887 -1.052 2.106; O 2.415 1.779 2.753; H 2.495 1.591 3.700; H 1.553 1.378 2.484; O -9.938 2.772 0.194; H -9.222 2.359 0.742; H -9.872 3.723 0.370; O -7.993 1.529 1.644; H -8.147 1.572 2.600; H -7.108 1.956 1.503; O -1.893 1.175 3.581; H -1.908 0.470 4.245; H -1.088 0.996 3.039; O -12.426 1.745 0.814; H -12.559 1.866 1.766; H -11.534 2.129 0.635"}], "notes_on_the_results": {"doubts": ["[CrO₂F₃]⁻: CCSD's T1 diagnostic is large, at 0.035, so CCSD(T) is less sure than usual.", "[CrOF₄(OH)]⁻: CCSD's T1 diagnostic is large, at 0.041, so CCSD(T) is less sure than usual.", "[CrOF₄(OH)]⁻: In a cluster with outer waters: Its relaxation didn't converge, and ended with a largest force of 0.024 eV/Å.", "[CrOF₄(OH)]⁻: Other clusters with outer waters were dropped as DFT relaxed them (in 1 attempt, a ligand came off the centre), so any that lasted may be untypical."]}, "run_times": ["a search by a learned potential (OrbMol-v2, with a cheap continuum), with single points and forces by B3LYP-D4 in C-PCM water in PySCF, 2 runs (9 to 11 atoms): 52 to 109 s each on 8 vCPUs (AMD EPYC).", "relaxation of the likeliest forms by B3LYP-D4 in C-PCM water, in PySCF, 5 runs (2 to 9 atoms): 16 to 120 s each on 4 vCPUs (AMD EPYC, Intel Xeon).", "a search by a learned potential (OrbMol-v2, with a cheap continuum and a closed-shell stand-in for the centre), with single points and forces by B3LYP-D4 in C-PCM water in PySCF, 2 runs (9 to 11 atoms): 51 to 93 s each on 8 vCPUs (AMD EPYC).", "a search by a learned potential (OrbMol-v2, with a cheap continuum), with single points by B3LYP-D4 in C-PCM water in PySCF, 2 runs (2 to 3 atoms): 18 to 21 s each on 8 vCPUs (AMD EPYC).", "vibrations by B3LYP-D4 in C-PCM water, in PySCF, 4 runs (2 to 8 atoms): 5 to 170 s each on 4 vCPUs (AMD EPYC).", "def2-TZVPD single points in PySCF, in four functionals in SMD water, and in ωB97M-V also in C-PCM and a vacuum, 5 runs (2 to 8 atoms): 9 to 227 s each on 4 vCPUs (AMD EPYC).", "a search of outer waters by a learned potential (OrbMol-v2, with a cheap continuum), 5 runs (38 to 44 atoms): 374 to 799 s each on 32 vCPUs (AMD EPYC, Intel Xeon).", "relaxation with outer waters by B3LYP-D4 in C-PCM water, in PySCF, 7 runs (38 to 44 atoms): 313 to 5,345 s each on 16 vCPUs (AMD EPYC, Intel Xeon).", "a search of outer waters by a learned potential (OrbMol-v2, with a cheap continuum), with a closed-shell stand-in for the centre, 2 runs (42 to 44 atoms): 644 to 769 s each on 32 vCPUs (Intel Xeon).", "vibrations with outer waters by B3LYP-D4 in C-PCM water, in PySCF, 5 runs (38 to 44 atoms): 856 to 2,276 s each on 32 vCPUs (AMD EPYC, Intel Xeon).", "def2-TZVPD single points in PySCF, in three functionals in SMD water, 2 runs (42 to 44 atoms): 1,115 to 2,059 s each on 16 vCPUs (AMD EPYC).", "def2-TZVPD single points in PySCF, in three functionals in SMD water, 3 runs (38 atoms): 551 to 857 s each on 8 vCPUs (AMD EPYC, Intel Xeon).", "relaxation of the likeliest forms by B3LYP-D4 in C-PCM water, in PySCF (11 atoms): 224 s on 8 vCPUs (AMD EPYC)."]}